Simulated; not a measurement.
{"formula": "Cs2Ni2PaS4", "space_group": "C2/m", "property": "effective masses", "method": {"name": "r²SCAN without spin–orbit coupling or phonons, as the bare bands' conductivity masses, averaged over each edge's carriers at 300 K", "program": "The DFT code and BoltzTraP2 26.3.1", "known_error": "We have no test on magnets or on f bands, whose masses depend strongly on the functional."}, "notes": ["A carrier's mass is the harmonic mean over directions.", "The distance to the next band is the least at one k-point, among the states within 0.1 eV of the edge.", "The masses are averaged over magnetic domains.", "The moments are held in their order, which a real crystal may have lost at 300 K. Another order, even of nearly the same energy, can halve or double a heavy mass.", "Values are capped at 50 mₑ. A heavier mass is only rough, and the interpolation's noise can make it far too light.", "In reality an actinide's 5f bands are much changed by spin–orbit coupling and by correlation, which are left out, so the figures for any edge that is made of them are only a rough guide.", "The remaining notes are on the crystal's structure and ground state.", "Few compounds of Pa have been made, so a missing competing phase is likelier than usual.", "r²SCAN's large moments can open a gap in a chalcogenide or pnictide of Fe, Co or Ni that is really a metal, as FeSe is, though a real gap may also be over twice as wide.", "r²SCAN can choose the wrong magnetic order, or give one to a crystal that really has none."], "caution": "Some of these results are doubtful; see the notes after them.", "structure": {"cell": {"a": 14.068, "b": 3.905, "c": 8.236, "beta": 107.95}, "sites": [["Cs", "4i", 0.1426, 0, 0.5638], ["Ni", "4i", 0.3203, 0, 0.0135], ["Pa", "2a", 0, 0, 0], ["S", "4i", 0.1964, 0, 0.1413], ["S", "4i", 0.4758, 0, 0.2144]], "relaxed_in": "r²SCAN", "starting_structure": "a calculated one from the Alexandria database"}, "values": {"electron_mass_mₑ": 2.6, "electron_masses_by_direction_mₑ": {"along b": 1.0, "at 23° from [101]": 7.1, "at 8° from [10−1]": "over 50"}, "electron_density_of_states_mass_mₑ": 5.5, "effective_density_of_conduction_states_at_300_K_per_cm3": 3.3e+20, "distance_to_the_next_conduction_band_of_its_spin_eV": 0.22, "hole_mass_mₑ": 2.2, "hole_masses_by_direction_mₑ": {"at 5° from the normal to the ab plane": 1.5, "along b": 2.3, "at 5° from a": 4.0}, "hole_density_of_states_mass_mₑ": 2.6, "effective_density_of_valence_states_at_300_K_per_cm3": 1.1e+20, "distance_to_the_next_valence_band_of_its_spin_eV": 0.1}, "ground_state": {"method": "r²SCAN", "program": "dft", "energy_above_hull_meV_per_atom": 22, "magnetic_order": "antiferromagnetic"}, "notes_on_the_results": {"notes": ["Electrons: 1.00 mₑ along b, 7.11 at 23° from [101] and 51 at 8° from [10−1], with a harmonic mean of 2.59. Their density-of-states mass, with all bands and valleys, is 5.55 mₑ. At the edge's own wavevector, the next band of its spin lies 0.35 eV higher. Among the states within 0.1 eV of the edge, that vertical distance falls to about 0.22 eV.", "The gap of these bands, 0.20 eV, is well under HSE06's, 0.88, but HSE06 can overstate the gaps of such compounds, so either may be the nearer.", "The real crystal may be a metal, without these band edges.", "The magnetic cell is twice as large as the crystal's primitive cell. That folds the bands, so the next band can be the same one, brought from another wavevector.", "The remaining notes are on the crystal's structure and ground state.", "In its magnetic order, a distortion shifts atoms by up to 0.02 Å, which is averaged out in the structure that is given."]}, "run_times": {"this_property": ["r²SCAN single point with band energies, 5 runs (18 atoms, 240 k-points, spin-polarised): from 56 s (bands at 74 k-points) to 96 s (bands at 266 k-points) on 16 vCPUs (AMD EPYC), summing to 6.8 min.", "BoltzTraP2, band interpolation and Boltzmann transport (18 atoms, 16 bands, 604 irreducible k-points): 11 s on 4 vCPUs (AMD EPYC).", "Together these used 1.8 vCPU-hours."]}}